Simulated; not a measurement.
{"material": "amorphous Hf₅₅Ba₃₉La₆ oxide", "family": "optical oxide films and glasses", "design": {"base": "Hf", "second": "Ba", "second_percent": 39, "third": "La", "third_percent": 6, "fourth": null, "fourth_percent": 0}, "nominal_atomic_percent": {"Ba": 15.12, "Hf": 21.32, "La": 2.33, "O": 61.24}, "method": "One cell of this glass, which learned potentials quenched from the melt and DFT then relaxed. One cell's values scatter about the glass's. Springs kept the hot anions from pairing. So fast a quench leaves more disorder than a real glass has, and the composition may really crystallise or unmix. VASP then calculated the cells in r²SCAN+rVV10 at one k-point, without spin. A cell counts as relaxed if no force is over 0.15 eV/Å. A learned potential proposes how the ions follow a strain or a field, and directions in which it slides are pinned. That can leave one cell's modulus a fifth too high. The moduli are Voigt's averages, an upper bound. Neighbours are counted within 1.32 times the cation's usual distance to its three nearest anions, and their means are over the cations. The mean bond length averages each kind of bond's median. The formation energy is from the elements' crystals and molecules, whose runs had their own cutoff and k-meshes, with no correction. The electrons' responses are plain r²SCAN's. The spectrum is of independent electrons on a finer mesh, with the empty bands raised by HSE06's shift. Tauc's line is fitted where α is 30,000 to 200,000 per cm, and no gap is given where it ends well below the cells' lowest transitions. The index is at 633 nm, from ε∞ in a finite field, with that spectrum's dispersion.", "check_against_measurements": {"summary": "Against measurements on dense films and bulk glasses of oxides and oxynitrides, this method's mean error, and its root-mean-square error in a change, were: density 1% low and 5% (45 cases); Young's modulus 18% low and 21% (29 cases); index 1% high and 3% (34 cases); dielectric constant κ 3% low and 37% (76 cases); Tauc gap 13% low and 23% (31 cases, and 1 with no value). Over amorphous materials of all sorts, they were 1% high and 2% for 50 bond lengths, and 1% high and 13% for 53 coordination numbers. No formation energy or thermal conductivity was compared.", "properties": {"density": {"bar": "met", "least_change_taken_as_resolved": "12%"}, "Young's modulus": {"bar": "missed, with an error in a change of 21% (23% among films), against a bar of 11% and 64% for predicting no change", "least_change_taken_as_resolved": "26%"}, "refractive index": {"bar": "missed, with an error in a change of 4.1% among films, against a bar of 3.5% and 19% for predicting no change", "least_change_taken_as_resolved": "7%"}, "dielectric constant κ": {"bar": "missed, with an error in a change of 37% (45% among films), against a bar of 15% and 90% for predicting no change", "least_change_taken_as_resolved": "57%"}, "Tauc gap": {"bar": "missed, with an error in a change of 23%, against a bar of 9% and 39% for predicting no change", "least_change_taken_as_resolved": "26%"}, "mean bond length": {"bar": "missed, with an error in a change of 2.7% among films, against a bar of 2% and 22% for predicting no change", "least_change_taken_as_resolved": "4%"}, "mean coordination number": {"bar": "missed, with an error in a change of 13% (15% among films), against a bar of 10% and 69% for predicting no change", "least_change_taken_as_resolved": "17%"}}}, "atoms_in_the_cell": {"Ba": 15, "Hf": 21, "La": 2, "O": 60}, "density_g_per_cm3": 7.218, "youngs_modulus_gpa": 76.632, "mean_coordination": 6.289, "mean_bond_length_angstrom": 2.376, "formation_energy_ev_per_atom": -3.55, "static_dielectric_constant": 16.395, "refractive_index": 1.94, "tauc_gap_ev": 5.125, "bulk_modulus_gpa": 65.08, "shear_modulus_gpa": 29.389, "electronic_dielectric_constant": 3.657, "hse06_gap_between_levels_at_gamma_ev": 4.645, "failures": [], "structure_from_the_learned_potential": {"cubic_cell_side_angstrom": 11.752, "positions_angstrom": {"Ba": [[3.343, 6.184, 9.88], [5.059, 9.835, 4.264], [5.479, 9.023, 0.628], [9.42, 8.884, 0.849], [0.976, 10.181, 3.93], [5.608, 5.247, 2.05], [4.165, 10.885, 8.81], [1.321, 8.68, 7.384], [9.992, 2.64, 9.831], [1.45, 9.477, 0.205], [10.247, 7.101, 8.851], [8.156, 7.152, 4.672], [9.748, 3.974, 5.948], [11.61, 1.104, 6.975], [3.509, 0.787, 1.694]], "Hf": [[3.815, 2.913, 7.91], [0.567, 2.162, 3.577], [6.24, 4.246, 5.452], [3.937, 6.987, 5.805], [9.111, 10.26, 6.771], [7.088, 4.739, 8.597], [3.148, 0.696, 5.954], [9.062, 0.407, 4.309], [10.812, 10.608, 9.672], [6.067, 1.372, 4.073], [2.973, 7.659, 2.477], [9.051, 3.789, 2.58], [5.973, 2.328, 10.389], [1.861, 1.359, 10.094], [7.678, 0.68, 1.307], [7.616, 10.704, 9.913], [7.08, 0.984, 7.367], [1.016, 5.017, 7.349], [3.043, 4.07, 4.339], [8.037, 5.896, 11.274], [10.975, 0.97, 0.969]], "La": [[6.445, 8.185, 7.909], [0.418, 6.118, 4.018]], "O": [[6.331, 0.523, 9.497], [0.655, 0.468, 2.318], [0.552, 1.965, 11.499], [7.13, 11.666, 5.025], [7.361, 2.636, 8.643], [11.43, 3.581, 7.749], [5.084, 3.157, 3.87], [0.833, 7.973, 2.555], [9.148, 1.658, 0.311], [7.511, 4.639, 3.925], [6.223, 4.322, 10.486], [1.076, 6.437, 8.667], [9.393, 11.645, 2.347], [6.951, 6.588, 9.461], [10.896, 10.225, 7.563], [5.815, 7.808, 5.699], [5.316, 4.226, 7.502], [3.224, 2.851, 5.995], [6.092, 0.063, 2.484], [2.448, 4.1, 8.603], [0.276, 0.456, 9.36], [8.997, 0.656, 6.555], [9.737, 10.326, 4.861], [6.172, 1.837, 0.483], [11.373, 6.15, 6.244], [6.963, 2.408, 5.783], [5.999, 9.442, 9.865], [4.032, 2.295, 9.965], [9.712, 6.807, 11.339], [8.882, 4.854, 9.464], [7.565, 5.328, 6.658], [3.129, 9.787, 2.313], [2.42, 5.553, 5.945], [2.994, 10.559, 6.433], [2.429, 2.718, 2.957], [10.499, 1.748, 4.615], [3.217, 7.462, 0.476], [0.408, 9.142, 9.718], [2.472, 1.245, 8.033], [0.861, 3.855, 4.689], [7.569, 10.761, 0.184], [2.754, 8.124, 4.729], [10.83, 2.76, 2.2], [5.011, 1.068, 7.131], [7.235, 10.615, 7.683], [3.937, 7.599, 7.734], [7.933, 1.972, 3.102], [2.635, 5.66, 3.076], [7.161, 7.171, 0.751], [2.745, 11.634, 10.944], [10.962, 10.935, 11.716], [4.946, 7.605, 2.818], [4.721, 5.38, 4.832], [9.14, 9.342, 9.903], [9.157, 0.136, 9.238], [8.219, 4.491, 0.993], [4.248, 0.526, 4.327], [1.395, 0.84, 4.977], [8.614, 8.333, 6.844], [10.04, 5.26, 3.484]]}}, "structure_relaxed_by_dft": {"cubic_cell_side_angstrom": 11.747, "positions_angstrom": {"Ba": [[3.353, 6.162, 9.907], [5.054, 9.847, 4.278], [5.465, 9.053, 0.639], [9.414, 8.892, 0.853], [0.986, 10.175, 3.968], [5.621, 5.254, 2.043], [4.164, 10.889, 8.822], [1.334, 8.663, 7.393], [9.998, 2.633, 9.826], [1.445, 9.505, 0.22], [10.258, 7.09, 8.851], [8.148, 7.142, 4.657], [9.751, 4.003, 5.949], [11.581, 1.093, 6.969], [3.501, 0.765, 1.701]], "Hf": [[3.827, 2.902, 7.907], [0.564, 2.16, 3.57], [6.23, 4.238, 5.462], [3.937, 6.985, 5.811], [9.112, 10.251, 6.765], [7.091, 4.733, 8.596], [3.134, 0.705, 5.965], [9.048, 0.42, 4.315], [10.81, 10.604, 9.655], [6.06, 1.377, 4.061], [2.978, 7.67, 2.478], [9.042, 3.786, 2.589], [5.98, 2.32, 10.386], [1.855, 1.376, 10.08], [7.677, 0.676, 1.305], [7.617, 10.692, 9.904], [7.076, 0.971, 7.369], [1.029, 5.001, 7.347], [3.042, 4.063, 4.327], [8.028, 5.895, 11.265], [10.955, 0.959, 0.978]], "La": [[6.45, 8.176, 7.907], [0.421, 6.129, 4.02]], "O": [[6.344, 0.523, 9.485], [0.647, 0.452, 2.324], [0.533, 1.953, 11.487], [7.116, 11.654, 5.017], [7.363, 2.639, 8.633], [11.428, 3.573, 7.744], [5.08, 3.163, 3.86], [0.839, 7.983, 2.559], [9.133, 1.654, 0.295], [7.515, 4.621, 3.924], [6.219, 4.319, 10.492], [1.089, 6.421, 8.671], [9.386, 11.639, 2.338], [6.944, 6.576, 9.461], [10.907, 10.224, 7.546], [5.809, 7.806, 5.694], [5.313, 4.232, 7.503], [3.235, 2.859, 5.994], [6.091, 0.044, 2.48], [2.438, 4.07, 8.61], [0.274, 0.462, 9.345], [8.982, 0.648, 6.53], [9.737, 10.326, 4.851], [6.163, 1.834, 0.488], [11.378, 6.149, 6.258], [6.938, 2.39, 5.776], [5.994, 9.448, 9.863], [4.036, 2.275, 9.954], [9.705, 6.806, 11.339], [8.887, 4.855, 9.463], [7.555, 5.329, 6.657], [3.131, 9.799, 2.332], [2.414, 5.557, 5.935], [3.01, 10.552, 6.424], [2.423, 2.717, 2.933], [10.483, 1.77, 4.613], [3.228, 7.5, 0.471], [0.421, 9.146, 9.717], [2.459, 1.243, 8.015], [0.875, 3.849, 4.688], [7.576, 10.756, 0.177], [2.749, 8.118, 4.726], [10.814, 2.744, 2.198], [5.001, 1.075, 7.148], [7.229, 10.605, 7.672], [3.941, 7.587, 7.74], [7.929, 1.962, 3.102], [2.65, 5.666, 3.065], [7.144, 7.178, 0.74], [2.73, 11.637, 10.934], [10.942, 10.93, 11.697], [4.954, 7.608, 2.822], [4.723, 5.378, 4.84], [9.139, 9.333, 9.87], [9.155, 0.137, 9.202], [8.213, 4.496, 1.002], [4.244, 0.544, 4.338], [1.383, 0.847, 4.981], [8.618, 8.324, 6.834], [10.05, 5.249, 3.496]]}}, "run_times": ["melt and quench on the learned potential PET-MAD-S 1.6 (with VASP's single points, to correct its pressure), 6 runs (98 to 103 atoms): 7,139 to 10,139 s each on 4 vCPUs (AMD EPYC).", "r²SCAN+rVV10 relaxation in VASP, 6 runs (98 to 103 atoms): 492 to 2,035 s each on 16 vCPUs (AMD EPYC, Intel Xeon).", "r²SCAN response to a field in VASP, 4 runs (98 atoms): 1,426 to 4,877 s each on 16 vCPUs (AMD EPYC, Intel Xeon).", "r²SCAN+rVV10 force constants in VASP, 4 runs (98 atoms): 925 to 1,430 s each on 16 vCPUs (AMD EPYC).", "r²SCAN+rVV10 elastic constants in VASP, 6 runs (98 to 103 atoms): 1,380 to 5,037 s each on 16 vCPUs (AMD EPYC).", "HSE06 levels in VASP, 4 runs (98 atoms): 413 to 526 s each on 16 vCPUs (AMD EPYC).", "r²SCAN optical spectrum in VASP, 4 runs (98 atoms): 828 to 1,921 s each on 16 vCPUs (AMD EPYC, Intel Xeon)."]}